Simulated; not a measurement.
{"formula": "Ba3LaRh2O9", "space_group": "P-3m1", "property": "Bader charges", "method": {"name": "r²SCAN, with Bader's analysis of the density", "program": "our DFT code", "known_error": "In our tests on over 100 crystals, our DFT code's and VASP's mean charges of an element differed by 0.01 e in the median, and by about 0.3 e at most, in perchlorates, where our DFT code's match a calculation with all the electrons."}, "notes": ["Sites are numbered by element in the order of the structure's list, and are given only where an element's atoms differ by 0.05 e or more.", "A Bader charge is not an oxidation state: in a salt it's usually smaller, and in an alloy it also counts how the atoms share the space.", "Our own script averages the atoms' charges, and gives any maximum of the density on a bond between two like atoms of a non-metal or metalloid to those atoms.", "Electrons between the atoms, as in an electride, count as an atom's unless the density has a maximum there.", "The remaining notes are on the crystal's structure and ground state.", "Without a U, r²SCAN can turn an insulating oxide or halide with moments into a metal.", "r²SCAN can give a metal moments that are too large, or that the real one lacks, and can choose the wrong order."], "caution": "The crystal's structure or ground state is in some doubt; see the notes after the results.", "structure": {"cell": {"a": 5.872, "c": 7.363}, "sites": [["Ba", "1a", 0, 0, 0], ["Ba", "2d", "1/3", "2/3", 0.31], ["La", "1b", 0, 0, 0.5], ["Rh", "2d", "1/3", "2/3", 0.8473], ["O", "3e", 0.5, 0, 0], ["O", "6i", 0.1801, 0.8199, 0.6921]], "relaxed_in": "r²SCAN", "starting_structure": "a calculated one from the Alexandria database"}, "values": {"mean_charges_e": {"Ba": 1.59, "La": 2.05, "Rh": 1.71, "O": -1.14}, "charges_of_unlike_sites_e": {"O1": -1.1, "O2": -1.16}, "mean_basin_volumes_Å3": {"Ba": 22.6, "La": 16.8, "Rh": 10.4, "O": 12.7}}, "ground_state": {"method": "r²SCAN", "program": "our DFT code", "energy_above_hull_meV_per_atom": 8, "magnetic_order": "ferromagnetic"}, "notes_on_the_results": {"notes": ["The remaining notes are on the crystal's structure and ground state.", "The Rh ions lie on a symmetry axis and, by a rough count from the net moment, may have their d level partly filled. Uniform strains that split it led to no clearly lower state, but no run started from a Jahn–Teller distortion that alternates from ion to ion. So r²SCAN could have missed a gap that needs such a distortion, or an order of the orbitals or charges.", "The ground state leaves out spin–orbit coupling, which is strong on Rh, and can change or remove the moments, and with them the order and any gap."]}, "run_times": {"this_property": ["Our DFT code, r²SCAN single point with Bader charges (15 atoms, 576 k-points, spin-polarised): 41 s on 16 vCPUs (AMD EPYC)."]}}